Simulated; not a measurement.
{"formula": "AgSeCl4", "space_group": "C2/c", "property": "effective masses", "method": {"name": "r²SCAN+rVV10 without spin–orbit coupling or phonons, as the bare bands' conductivity masses, averaged over each edge's carriers at 300 K", "program": "The DFT code and BoltzTraP2 26.3.1", "known_error": "We have no test on magnets, whose masses depend strongly on the functional."}, "notes": ["A carrier's mass is the harmonic mean over directions.", "The distance to the next band is the least at one k-point, among the states within 0.1 eV of the edge.", "The moments are held in their order, which a real crystal may have lost at 300 K. Another order, even of nearly the same energy, can halve or double a heavy mass.", "Values are capped at 50 mₑ. A heavier mass is only rough, and the interpolation's noise can make it far too light.", "Coordinates of k are in the reciprocal axes of the conventional cell.", "The remaining notes are on the crystal's structure and ground state.", "r²SCAN+rVV10 can choose the wrong magnetic order, or give one to a crystal that really has none."], "caution": "Some of these results are doubtful; see the notes after them.", "values": {"electron_mass_mₑ": 0.94, "electron_masses_by_direction_mₑ": {"at 2° from the normal to the ab plane": 0.37, "at 2° from a": 4.1, "along b": 4.2}, "electron_mass_within_layers_mₑ": 0.67, "electron_density_of_states_mass_mₑ": 1.6, "effective_density_of_conduction_states_at_300_K_per_cm3": 5.2e+19, "conduction_bottom_at": "Γ", "distance_to_the_next_conduction_band_of_its_spin_eV": 1.94, "hole_mass_mₑ": 1.3, "hole_masses_by_direction_mₑ": {"at 3° from the normal to the ab plane": 0.52, "at 3° from a": 2.5, "along b": "over 50"}, "hole_mass_within_layers_mₑ": 0.85, "hole_density_of_states_mass_mₑ": 3.5, "effective_density_of_valence_states_at_300_K_per_cm3": 1.6e+20, "valence_top_at": "near k = (0.47, 0.03, 0.01)", "distance_to_the_next_valence_band_of_its_spin_eV": 0.52}, "structure": {"cell": {"a": 7.62, "b": 13.808, "c": 6.717, "beta": 121.7}, "sites": [["Ag", "4e", 0, 0.1805, 0.25], ["Se", "4e", 0, 0.6686, 0.25], ["Cl", "8f", 0.2068, 0.1939, 0.7124], ["Cl", "8f", 0.217, 0.4446, 0.749]], "relaxed_in": "r²SCAN+rVV10", "starting_structure": "a calculated one from the Alexandria database"}, "ground_state": {"method": "r²SCAN+rVV10", "program": "dft", "energy_above_hull_meV_per_atom": 83, "magnetic_order": "antiferromagnetic"}, "notes_on_the_results": {"notes": ["Holes, whose edge lies at a point near k = (0.47, 0.03, 0.01): 0.52 mₑ at 3° from the normal to the ab plane, 2.46 at 3° from a and 130 along b, with a harmonic mean of 1.27. Within the layers the mass runs from 0.52 mₑ at 3° from the normal to the ab plane to 2.46 at 3° from a, with a harmonic mean of 0.85. Their density-of-states mass, with all bands and valleys, is 3.48 mₑ. At the edge's own wavevector, the next band of its spin lies 0.84 eV lower. Among the states within 0.1 eV of the edge, that vertical distance falls to about 0.52 eV.", "The gap of these bands, 0.16 eV, is well under HSE06's, 0.96, so their edges may be other states than the real ones, or have other shapes.", "The remaining notes are on the crystal's structure and ground state.", "In r²SCAN+rVV10, a gap as narrow as this crystal's is often half the real one, or less."]}, "run_times": {"this_property": ["r²SCAN+rVV10 single point with band energies, 7 runs (12 atoms, 150 k-points, spin-polarised): from 25 s (bands at 1 k-point) to 1.8 min (bands at 295 k-points) on 16 vCPUs (Intel Xeon), summing to 7.4 min.", "BoltzTraP2, band interpolation and Boltzmann transport (12 atoms, 6 bands, 846 irreducible k-points): 26 s on 4 vCPUs (Intel Xeon).", "Together these used 2.0 vCPU-hours."]}}